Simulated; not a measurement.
{"formula": "CoNiZn2", "space_group": "P4/mmm", "property": "magnetic ordering temperature, exchange couplings and magnons", "method": {"name": "r²SCAN linear response, with a classical Monte Carlo", "program": "The DFT code and UppASD 6.0.2"}, "notes": ["The spins are turned slightly, with all the electrons free to relax, and the energy is mapped on E = −Σ J e·e over pairs of unit vectors, so a positive J favours parallel spins.", "The model leaves out anisotropy, which can hold a collinear order against a small gain.", "The Curie–Weiss temperature is much rougher than an ordering temperature, and can have the wrong sign where couplings compete.", "A coupling's neighbours are the number of such pairs that an atom of its first site has, on average.", "The remaining notes are on the crystal's structure and ground state.", "r²SCAN puts the magnetic metals Cr, Fe and Co too low in energy beside many of their compounds, so one that has been made can seem unstable, most of all where that element is among its competing phases.", "r²SCAN can give a metal moments that are too large, or that the real one lacks, and can choose the wrong order."], "caution": "Some of these results are doubtful; see the notes after them.", "values": {"neel_temperature_K": null, "mean_field_temperature_K": null, "curie_weiss_temperature_K": -490, "model_keeps_the_order": false, "magnon_bandwidth_meV": null, "mean_spins_with_what_they_induce_μB": {"Co": 0.97}, "chief_couplings": [{"pair": "Co–Co", "distance_Å": 2.91, "neighbours": 2, "spins": "opposed", "J_meV": -15.5}, {"pair": "Co–Co", "distance_Å": 4.02, "neighbours": 2, "spins": "parallel", "J_meV": -6.0}, {"pair": "Co–Co", "distance_Å": 4.02, "neighbours": 2, "spins": "opposed", "J_meV": -3.9}, {"pair": "Co–Co", "distance_Å": 4.96, "neighbours": 4, "spins": "opposed", "J_meV": 0.6}, {"pair": "Co–Co", "distance_Å": 4.96, "neighbours": 4, "spins": "parallel", "J_meV": -0.4}, {"pair": "Co–Co", "distance_Å": 5.68, "neighbours": 4, "spins": "opposed", "J_meV": -12.6}, {"pair": "Co–Co", "distance_Å": 5.82, "neighbours": 2, "spins": "parallel", "J_meV": -16.8}, {"pair": "Co–Co", "distance_Å": 6.38, "neighbours": 8, "spins": "parallel", "J_meV": 1.2}, {"pair": "Co–Co", "distance_Å": 8.73, "neighbours": 2, "spins": "opposed", "J_meV": -3.4}]}, "structure": {"cell": {"a": 4.016, "c": 2.909}, "sites": [["Co", "1a", 0, 0, 0], ["Ni", "1c", 0.5, 0.5, 0], ["Zn", "2e", 0, 0.5, 0.5]], "relaxed_in": "r²SCAN", "starting_structure": "a calculated one from the Alexandria database"}, "ground_state": {"method": "r²SCAN", "program": "dft", "energy_above_hull_meV_per_atom": 79, "magnetic_order": "antiferromagnetic"}, "notes_on_the_results": {"notes": ["In this calculation it is a metal.", "All of one atom's couplings add up to: Co +71.4 meV. In such a sum each counts as positive where it favours this order. The model fades them out between 12 and 24 Å, and each sum is of the faded ones, though the chief couplings are given whole. Couplings that aren't listed change these sums markedly. Pairs that the crystal's symmetry relates have different couplings in this order, which no Heisenberg model on a rigid lattice would give. The couplings are therefore averaged, and then add up to: Co +77.0 meV. In the model, parallel spins lie 102 meV per spin above this order, with the structure held.", "Cooled in UppASD, the model ends in a spiral or canted state, 0.18 meV per spin below this order. That gain is 0.5% of the cooled state's energy. In that state the Co–Co pairs at 5.82 Å that are parallel in this order have a mean cosine of +0.57, and the Co–Co pairs at 8.73 Å that are opposed in this order have a mean cosine of −0.12. That is for the averaged couplings. With those that were calculated, a small turn lowers this order's energy markedly, so a canted state or another order may lie lower.", "In a classical Monte Carlo (UppASD) the cooled state orders at 164 K, against 299 K in mean field. Since that state isn't the collinear order that was calculated, neither of its temperatures is given as a value. Couplings from small turns may not hold so far from the calculated order, so they suggest only that turning some spins would lower it. Moments this small change their size as they turn, which the model leaves out, so the temperatures may be wrong by a factor of two or more.", "The response is on a k-mesh of 1,000 points, with a smearing of 0.1 eV.", "A metal's distant couplings converge slowly. In our test on 142 metals of up to 16 atoms, by the force theorem, a k-mesh 1.5 times as fine, with the couplings faded out by 36 Å, changed the mean-field temperature by a median 1%. It changed those stiffnesses and magnon speeds that we would give as values by a median 3%, and one in ten by over 14%, and it reversed the order's stability against small turns in 9 of the metals.", "The remaining notes are on the crystal's structure and ground state.", "Another structure of this formula, one built by analogy with a form of NiRhZn₂, in space group Fm-3m, lies 8 meV per atom below the crystal.", "A non-collinear magnetic order, of which none was calculated, is likely to be lower."]}, "run_times": {"this_property": ["r²SCAN single point (8 atoms, 180 k-points, spin-polarised, light settings): 23 s on 4 vCPUs (Intel Xeon).", "r²SCAN single point with exchange couplings (8 atoms, 1,000 k-points, spin-polarised): 3.8 min on 8 vCPUs (Intel Xeon).", "UppASD, classical Heisenberg Monte Carlo temperature scan with the model's ground state (2 spins and 1,220 couplings per cell, supercells of some thousands of spins): 10 min on 4 vCPUs (Intel Xeon).", "Together these used 72 vCPU-minutes."]}}